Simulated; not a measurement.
{"formula": "AgBCl4", "space_group": "P-42c", "property": "spin–orbit splittings at the band edges", "method": {"name": "r²SCAN with spin–orbit coupling", "program": "dft", "known_error": "In our tests on 11 semiconductors with no atom heavier than tellurium, r²SCAN's split-off energies were typically 5% under the measured ones (in Carrier and Wei, arXiv:cond-mat/0403409), while its gaps are usually too narrow, and its spin splittings have had only one test against measurement (Sakano et al., arXiv:1205.3005)."}, "notes": ["The bands, and so the gap, were made self-consistent with spin–orbit coupling, with no atom moved.", "The remaining notes are on the crystal's structure and ground state.", "r²SCAN+rVV10 puts Cu's and Ag's filled d levels too high, so such a compound's gap is typically 1 to 2 eV too narrow, and can close."], "structure": {"cell": {"a": 5.616, "c": 9.768}, "sites": [["Ag", "2e", 0, 0, 0], ["B", "2b", 0.5, 0, 0.25], ["Cl", "8n", 0.205, 0.3173, 0.6434]], "relaxed_in": "r²SCAN+rVV10", "starting_structure": "a calculated one, made by putting other elements into a structure from the Materials Project or the Crystallography Open Database and relaxing it with the learned potential PET-OMat"}, "values": {"r²SCAN_gap_without_the_coupling_eV": 4.28, "r²SCAN_gap_with_the_coupling_eV": 4.25, "valence_top_at": "M", "conduction_bottom_at": "Γ", "valence_spin_splitting_meV": 0, "valence_spin_splitting_coefficient_α_eV_Å": "under 0.05", "conduction_spin_splitting_meV": 0, "conduction_spin_splitting_coefficient_α_eV_Å": "under 0.05"}, "ground_state": {"method": "r²SCAN+rVV10", "program": "dft", "energy_above_hull_meV_per_atom": 57, "magnetic_order": "none"}, "notes_on_the_results": {"notes": ["Without the coupling, the valence edge at M has three levels within 240 meV. With it, the second pair of levels there lies 219 meV lower than the first, and the third 283 meV lower. The closest fit to one threefold level has a split-off energy of 88 meV. That doesn't count as a value, since unrelated levels can fit an energy so far under their spread by chance.", "Without the coupling, the conduction edge isn't a threefold level that lies clear of the other bands, so it gets no split-off energy.", "Spins at the valence edge: the band's two branches lie within 1 meV of each other. Near M they have no splitting that is linear in k, or one with a coefficient under 0.05 eV Å. The fit gives about 0.044, which is too small to be resolved here.", "Spins at the conduction edge: the band's two branches lie within 1 meV of each other. Near Γ they have no splitting that is linear in k, or one with a coefficient under 0.05 eV Å."]}, "run_times": {"this_property": ["r²SCAN single point, 2 runs (12 atoms): 14 s (36 k-points) and 20 s (128 k-points) on 4 vCPUs (Intel Xeon).", "r²SCAN single point with band energies, 2 runs (12 atoms, 36 k-points): 12 s (bands at 6 k-points) and 35 s (bands at 43 k-points) on 4 vCPUs (Intel Xeon).", "r²SCAN+SOC single point with band energies (12 atoms, 36 k-points, with a search for the band edges over many further k-points): 65 s on 16 vCPUs (Intel Xeon).", "Together these used 23 vCPU-minutes."]}}